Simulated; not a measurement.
{"formula": "Cu(BF4)F", "space_group": "C2/c", "property": "effective masses", "method": {"name": "r²SCAN without spin–orbit coupling or phonons, as the bare bands' conductivity masses, averaged over each edge's carriers at 300 K", "program": "The DFT code and BoltzTraP2 26.3.1", "known_error": "We have no test on magnets or on bands as narrow as its electrons' and holes', whose masses depend strongly on the functional, and whose real carriers often hop as small polarons."}, "notes": ["A carrier's mass is the harmonic mean over directions.", "The distance to the next band is the least at one k-point, among the states within 0.1 eV of the edge.", "The moments are held in their order, which a real crystal may have lost at 300 K. Another order, even of nearly the same energy, can halve or double a heavy mass.", "Values are capped at 50 mₑ. A heavier mass is only rough, and the interpolation's noise can make it far too light.", "Coordinates of k are in the reciprocal axes of the conventional cell.", "The remaining notes are on the crystal's structure and ground state.", "r²SCAN can choose the wrong magnetic order, or give one to a crystal that really has none."], "caution": "Some of these results are doubtful; see the notes after them.", "values": {"electron_mass_mₑ": 18, "electron_masses_by_direction_mₑ": {"at 17° from c": 11, "along b": 19, "at 17° from the normal to the bc plane": 34}, "electron_density_of_states_mass_mₑ": 15, "effective_density_of_conduction_states_at_300_K_per_cm3": 1.4e+21, "conduction_bottom_at": "zone-boundary point k = (0.5, 0.5, −0.5)", "distance_to_the_next_conduction_band_of_its_spin_eV": 4.17, "hole_mass_mₑ": 18, "hole_masses_by_direction_mₑ": {"along b": 11, "along a": 14, "normal to the ab plane": "over 50"}, "hole_density_of_states_mass_mₑ": 23, "effective_density_of_valence_states_at_300_K_per_cm3": 2.9e+21, "valence_top_at": "zone-boundary point k = (0.5, 0.5, 0)", "distance_to_the_next_valence_band_of_its_spin_eV": 0.57}, "structure": {"cell": {"a": 6.926, "b": 7.978, "c": 6.825, "beta": 114.98}, "sites": [["Cu", "4a", 0, 0, 0], ["B", "4e", 0, 0.3346, 0.25], ["F", "4e", 0, 0.9131, 0.25], ["F", "8f", 0.0899, 0.2307, 0.1419], ["F", "8f", 0.1593, 0.4329, 0.4001]], "relaxed_in": "r²SCAN", "starting_structure": "a calculated one from the Alexandria database"}, "ground_state": {"method": "r²SCAN", "program": "dft", "energy_above_hull_meV_per_atom": 0, "magnetic_order": "antiferromagnetic"}, "notes_on_the_results": {"notes": ["The valence band comes within 0.02 eV of its top at the zone-boundary point k = (0.5, 0.5, −0.5) too.", "Holes, whose edge lies at the zone-boundary point k = (0.5, 0.5, 0): 10.8 mₑ along b, 14.1 along a and 2000 normal to the ab plane, with a harmonic mean of 18.2. Their band comes within 0.02 eV of that edge at the zone-boundary point k = (0.5, 0.5, −0.5), where the gap counts as direct. Their density-of-states mass, with all bands and valleys, is 23.5 mₑ. At the edge's own wavevector, the next band of its spin lies 0.69 eV lower. Among the states within 0.1 eV of the edge, that vertical distance falls to about 0.57 eV.", "The gap of these bands, 1.63 eV, is well under HSE06's, 5.14, but HSE06 can overstate the gaps of such compounds, so either may be the nearer.", "The remaining notes are on the crystal's structure and ground state.", "Learned potentials relaxed some other structures of this formula and put them higher, and DFT didn't calculate them, so one may still be lower.", "Without a U, the gap in r²SCAN of a compound with moments on an open d shell can be several times too narrow."]}, "run_times": {"this_property": ["r²SCAN single point with band energies, 4 runs (14 atoms, 245 k-points, spin-polarised): from 23 s (bands at 309 k-points) to 45 s (bands at 181 k-points) on 16 vCPUs (AMD EPYC), summing to 2.0 min.", "BoltzTraP2, band interpolation and Boltzmann transport (14 atoms, 4 bands, 450 irreducible k-points): 5 s on 4 vCPUs (AMD EPYC).", "Together these used 33 vCPU-minutes."]}}